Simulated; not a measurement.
{"property": "core-level binding energies and their shifts (XPS)", "surface": "bare W(110)", "species": "TiCl4 (titanium tetrachloride), after a reaction on the surface. It is split into Cl2Ti (bonded to the surface's W) and 2 × Cl (bonded to the surface's W). Within the adsorbate 2 Ti–Cl bonds opened.", "structure_from": "r²SCAN+rVV10 in our DFT code relaxed it, after a search with a learned potential. That search was for the whole adsorbate and met this product on the way, so other products may lie lower, and the barrier to it wasn't calculated. In that functional it lies at -4.01 eV from the clean slab and the free adsorbate.", "series": ["Core levels of the products of the adsorption of compounds of Ti on bare W(110), changing the ligands", "Core levels of the products of the adsorption of the compounds MCl4 on bare W(110), changing the central atom M", "Core levels of the products of the adsorption of TiCl4 on the close-packed faces of bare metals, changing the metal", "Core levels of the products of the adsorption of TiCl4 on the metals, nitrides and oxides that meet in selective deposition, changing the surface"], "slab": "The slab was cut from the bulk crystal, with 4 atomic layers. The lowest 2 are held at the bulk's places. Here its cell has 64 W, Ti and 4 Cl in all, on 1.13 nm², which makes 0.88 of the added species per nm².", "definition": "A binding energy is the energy that takes one electron out of that atom's core shell, with the other electrons relaxed and the nuclei held, as in the main line of an X-ray photoelectron spectrum (XPS). It counts from the Fermi level. For a shift from a gas, the clean face's work function is added. A shift is this line less the other, so that a positive one is a higher binding energy. Its initial-state part is the change in the depth of the shell's Kohn–Sham level without a hole, and its final-state part is the rest, which is negative where the hole is better screened. Satellites, multiplets and vibrations are left out.", "method": "Plane-wave PAW DFT in VASP 6.6.1, in r²SCAN, RPBE and PBEsol, all on that one structure, with a cutoff of 450 eV, real-space projectors, Gaussian smearing of 0.15 eV, a Γ-centred 3×3 mesh, and the Coulomb kernel cut off across the vacuum. The PAW files are W_sv_GW, Ti_sv and Cl_GW. Each energy is the difference of two self-consistent total energies, with and without the hole (ΔSCF). The hole is spherical and has no spin, and the rest of the core is frozen. The runs have no spin. The electron goes to the Fermi level. Our own classical correction, for a charge and its mirror image with the calculated dipole, takes out the repulsion of the hole's periodic images. Charges are Bader's, from critic2, and count the hole's own. They're only a rough guide to a shift, since a hole makes its atom's basin swell, and the border between two atoms of one element moves easily. So a species' gain of Bader electrons overstates what the hole draws from the slab, most of all where its atom is bonded to the surface. A bond here is a distance within about 0.4 Å of the sum of two covalent radii.", "scale": "The calculation gives only differences, so each functional is made to match one measured line of each element, which no shift depends on: Ti 2p3/2 at 453.8 eV from the Fermi level in titanium (as given by the X-Ray Data Booklet); Cl 2p3/2 at 207.39 eV in HCl gas (as given by Beach, 1985); W 4f7/2 at 31.4 eV from the Fermi level in tungsten (as given by the X-Ray Data Booklet).", "known_errors": "Our lab check was on faces of metals, clean and with atoms or small molecules. r²SCAN missed 19 measured shifts of the substrate's own top atoms by 0.07 eV on average, or 20% of their mean size (RPBE by 0.06 eV and PBEsol by 0.06 eV), and by 0.1 at most, and had the right sign in 15 of the 15 of 0.2 eV or more. It missed 34 binding energies by 0.20 eV on average, or 0.05% (RPBE by 0.26 eV and PBEsol by 0.27 eV), and by 0.7 at most. In a change of those from one species or surface to another it missed by 0.29 eV, or 23% of the changes' mean size. That met our own marks. It had no case like this one, with such a species on this sort of substrate, so these values' errors may be larger. A transition metal's own line in a compound is less sure: r²SCAN missed 6 measured shifts of Ti, Cr, Fe and Co between gases by 0.45 eV on average, or 18% (HSE06 by 0.30 eV). The scale of Ti is set in a metallic crystal, and carries over to other materials less well. On such scales r²SCAN's binding energies of gases were off from measurements by -0.1 to +0.1 eV for Sn, -1.2 to -0.3 eV for Ti, -1.1 to -0.3 eV for Cr, +0.3 to +0.4 eV for Fe and +0.2 to +0.9 eV for Co (at most 0.3%), and no other element was tested. A distance between such a line and another element's has that error too, and shifts between like compounds should be surer. On the molecules by which we chose the PAW files, r²SCAN's shifts differed on average from those of all-electron PySCF, whose whole core relaxes, by 0.09 eV for Ti (3%; 3 molecules; 0.10 eV in the final-state part alone), 0.09 eV for Cl (3%; 7 molecules; 0.03 eV in the final-state part alone) and 0.07 eV for W (1%; 4 molecules; 0.03 eV in the final-state part alone). In tests on Al, Cu or Ru, a line moved by 0.02 eV on average and 0.07 at most with the holes twice as far apart, at the same coverage (6 holes, in PBEsol); by 0.01 eV on average and 0.02 at most with a finer k-mesh (6 holes, in PBEsol); by 0.04 eV on average and 0.14 at most with a cutoff of 600 eV and exact projectors (6 holes, in r²SCAN). At the top of a tall species the holes' distance moved one by 0.11 eV. No thicker slab of a metal was tested. No shift of a surface species from a free molecule was checked against measurements, and such a one also has the error of the face's vacuum level. The lines are for this coverage, and include the field of the species in the other cells. In three PBEsol tests outside metals, a quarter of the coverage moved a line by 0.14 to 0.37 eV, or 14 to 27% of the species' change to the vacuum level. A line also depends on its structure: bonds 0.02 Å shorter moved one molecule's Hf 4f by 0.22 eV.", "substrate": {"about": "Its own lines are of a hole in a supercell of 64 atoms of the bulk crystal, at the slab's calculated lattice. The scales' crystals have lattices of their own, so even a pure metal's line can differ a little from the one that sets its scale.", "binding_energy_eV": {"W 4f7/2": {"r²SCAN": 31.39, "RPBE": 31.39, "PBEsol": 31.39}}, "clean_face's_work_function_eV": {"r²SCAN": 4.92, "RPBE": 4.68, "PBEsol": 4.92}, "work_function_with_the_species_in_r²SCAN_eV": 4.45}, "lines": [{"line": "Ti 2p3/2", "atom": "Ti1", "which_is": "Ti in Cl2Ti, bonded to 2 Cl, and to 4 W of the surface", "atoms_like_it_with_itself": 1, "bond_lengths_ang": {"Cl": [2.33, 2.34], "surface W": [2.63, 2.63, 2.91, 3.02]}, "height_over_the_clean_face's_outermost_heavy_atom_ang": 2.1, "doubt": "So cases with and without spin compare poorly.", "binding_energy_eV": {"RPBE": 454.12, "PBEsol": 454.12}, "shifts": [{"from": "free TiCl4's Ti bonded to 4 Cl", "eV": {"RPBE": -5.79, "PBEsol": -5.52}, "initial-state_part_in_r²SCAN_eV": -2.25, "final-state_part_in_r²SCAN_eV": -3.65}], "in_r²SCAN": {"bader_charge_without_and_with_the_hole_e": [1.32, 0.94], "species'_gain_of_bader_electrons_with_the_hole": 1.29, "correction_for_the_hole's_images_already_included_eV": 0.0}}, {"line": "Cl 2p3/2", "atom": "Cl2", "which_is": "Cl, bonded to 3 W of the surface", "atoms_like_it_with_itself": 2, "bond_lengths_ang": {"surface W": [2.49, 2.57, 2.61]}, "height_over_the_clean_face's_outermost_heavy_atom_ang": 1.9, "binding_energy_eV": {"r²SCAN": 199.62, "RPBE": 199.64, "PBEsol": 199.67}, "shifts": [{"from": "free TiCl4's Cl bonded to Ti", "eV": {"r²SCAN": -1.49, "RPBE": -1.59, "PBEsol": -1.45}, "initial-state_part_in_r²SCAN_eV": 1.31, "final-state_part_in_r²SCAN_eV": -2.8}], "in_r²SCAN": {"bader_charge_without_and_with_the_hole_e": [-0.66, -0.14], "species'_gain_of_bader_electrons_with_the_hole": 0.55, "correction_for_the_hole's_images_already_included_eV": 0.0}}, {"line": "Cl 2p3/2", "atom": "Cl3", "which_is": "Cl in Cl2Ti, bonded to Ti, and to W of the surface", "atoms_like_it_with_itself": 2, "bond_lengths_ang": {"Ti": [2.33], "surface W": [2.59]}, "height_over_the_clean_face's_outermost_heavy_atom_ang": 2.7, "binding_energy_eV": {"r²SCAN": 198.97, "RPBE": 199.01, "PBEsol": 199.02}, "shifts": [{"from": "free TiCl4's Cl bonded to Ti", "eV": {"r²SCAN": -2.14, "RPBE": -2.22, "PBEsol": -2.09}, "initial-state_part_in_r²SCAN_eV": 0.21, "final-state_part_in_r²SCAN_eV": -2.35}], "in_r²SCAN": {"bader_charge_without_and_with_the_hole_e": [-0.67, -0.08], "species'_gain_of_bader_electrons_with_the_hole": 0.62, "correction_for_the_hole's_images_already_included_eV": -0.02}}, {"line": "W 4f7/2", "atom": "W4", "which_is": "surface W bonded to 10 W, and to Cl and Ti of the species", "atoms_like_it_with_itself": 4, "bond_lengths_ang": {"W": "2.70 to 3.20", "species Cl": [2.61], "species Ti": [2.63]}, "height_over_the_clean_face's_outermost_heavy_atom_ang": 0.0, "binding_energy_eV": {"r²SCAN": 31.1, "RPBE": 31.12, "PBEsol": 31.14}, "shifts": [{"from": "the substrate's own line", "eV": {"r²SCAN": -0.29, "RPBE": -0.27, "PBEsol": -0.26}, "initial-state_part_in_r²SCAN_eV": -0.18, "final-state_part_in_r²SCAN_eV": -0.11}], "in_r²SCAN": {"bader_charge_without_and_with_the_hole_e": [-0.03, -0.61], "range_of_the_like_atoms'_initial-state_shifts_from_this_one_eV": [0.0, 0.35], "correction_for_the_hole's_images_already_included_eV": 0.0}}, {"line": "W 4f7/2", "atom": "W5", "which_is": "surface W bonded to 10 W, and to Cl of the species", "atoms_like_it_with_itself": 4, "bond_lengths_ang": {"W": "2.68 to 3.18", "species Cl": [2.49]}, "height_over_the_clean_face's_outermost_heavy_atom_ang": 0.0, "binding_energy_eV": {"r²SCAN": 31.2, "RPBE": 31.22, "PBEsol": 31.23}, "shifts": [{"from": "the substrate's own line", "eV": {"r²SCAN": -0.19, "RPBE": -0.18, "PBEsol": -0.16}, "initial-state_part_in_r²SCAN_eV": -0.03, "final-state_part_in_r²SCAN_eV": -0.16}], "in_r²SCAN": {"bader_charge_without_and_with_the_hole_e": [0.14, -0.43], "range_of_the_like_atoms'_initial-state_shifts_from_this_one_eV": [0.0, 0.09], "correction_for_the_hole's_images_already_included_eV": 0.0}}], "agreement_of_the_functionals": {"shifts_whose_sign_they_agree_on": 5, "shifts_whose_sign_they_disagree_on": 0, "their_mean_span": "0.14 eV, or 7% of the shifts' mean size"}, "clean_face's_top_atoms'_binding_energies_in_r²SCAN_eV": ["W bonded to 10 W, 0.0 Å deep: 31.16", "W bonded to 14 W, 2.2 Å deep: 31.40"], "structure": {"about": "In Å, with z along the outward normal. The atoms with lines are numbered, and the rest of the species and the slab's nearest atoms follow.", "cell_ang": [[10.951, 0.0, 0.0], [-3.65, 10.325, 0.0], [0.0, 0.0, 20.0]], "atoms": ["Ti1 0.00 0.00 0.00", "Cl2 -2.48 -2.19 -0.17", "Cl3 1.83 -1.30 0.63", "W4 0.90 1.32 -2.09", "W5 -0.09 3.95 -2.08", "Cl -1.85 1.30 0.58", "Cl 1.23 3.06 -0.17", "W -3.75 -1.24 -2.08", "W 2.72 3.89 -2.09", "W -2.76 -3.87 -2.09", "W -1.86 1.31 -1.99", "W 1.76 -1.25 -1.95", "W -0.95 -1.30 -2.09", "W -0.95 6.48 -2.11", "W -0.95 2.61 -4.25", "W 0.87 5.19 -4.26", "W -2.78 3.88 -2.10", "W 1.79 2.63 -4.27", "W -0.04 0.02 -4.28", "W 3.67 1.28 -2.11", "W -1.87 5.19 -4.27", "W 2.69 0.03 -4.26", "W 1.76 6.49 -2.12", "W -3.64 6.43 -2.11"]}, "run_times": ["the ground state of a slab in VASP, in PBEsol and then RPBE and then r²SCAN (69 atoms): 6,922 s on 16 vCPUs (AMD EPYC).", "a core hole of a slab in VASP, in PBEsol and then RPBE and then r²SCAN, 5 runs (69 atoms): 4,151 to 9,701 s each on 16 vCPUs (AMD EPYC)."]}